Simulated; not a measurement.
{"formula": "AlAs", "space_group": "F-43m", "property": "sound speeds, the Debye temperature, and rough estimates of the thermal conductivity", "method": {"name": "Christoffel's equation for sound, starting from the crystal as relaxed in vdW-DF2", "program": "VASP 6.6.1", "run_in": "vdW-DF2", "by_quantity": ["Debye temperature, longitudinal speed of sound, transverse speed of sound: vdW-DF2, from the elastic constants"], "in_general": "The elastic constants, from strained cells in the ground state's own method, give the speeds and the Debye temperature. Cahill's model gives the conductivity of a glass, and Slack's formula a rough one for the crystal, with no scattering calculated and the anharmonicity guessed from Poisson's ratio. In our test on 51 measured crystals, with r²SCAN's elastic constants, Slack's was typically off by a factor of 2.6, either way. The ground state's own program gives the stresses. Our own scripts fit the elastic constants to them, and apply the published formulas."}, "values": {"longitudinal_sound_speed_of_a_polycrystal_in_km/s": 5.68, "shear_sound_speed_of_a_polycrystal_in_km/s": 3.41, "Debye_mean_of_the_sound_speeds_in_km/s": 3.75, "highest_sound_speed_in_any_direction_in_km/s": 6.03, "lowest_sound_speed_in_any_direction_in_km/s": 2.87, "acoustic_impedance_of_a_polycrystal_in_MRayl": 19.4, "Debye_temperature_from_the_elastic_constants_in_K": 383, "least_lattice_thermal_conductivity_at_300_K_by_Cahill's_model_in_W/(m_K)": 0.74, "lattice_thermal_conductivity_at_300_K_by_Slack's_formula_in_W/(m_K)": 31.1}, "structure": {"cell": {"a": 5.828}, "sites": [["Al", "4a", 0, 0, 0], ["As", "4c", 0.25, 0.25, 0.25]], "relaxed_in": "vdW-DF2", "starting_structure": "a measured one from the Crystallography Open Database"}, "notes_on_the_results": {"notes": ["Sound, from the elastic constants by VASP's vdW-DF2: in a polycrystal 5.68 km/s lengthwise and 3.41 in shear, from a bulk modulus of 57.2 GPa, a shear modulus of 39.8 GPa and a density of 3.42 g/cm³. Its acoustic impedance is 19.4 MRayl.", "The three waves' speeds in km/s are 5.26, 3.84 and 3.84 along a. Over all directions they range from 2.87 to 6.03.", "Debye temperature: 383 K, from a mean speed of 3.75 km/s, which is over the single crystal's directions and weights the slowest waves most.", "Cahill's model gives 0.74 W/(m K) at 300 K for the conductivity that its lattice would have as a glass, which is roughly the least that it could have.", "Slack's formula gives 31 W/(m K) at 300 K, for 2 atoms in the primitive cell and a Grüneisen parameter of 1.36, which is only guessed from Poisson's ratio, 0.22. No scattering of phonons was calculated."]}, "run_times": {"this_calculation": ["The learned potential PET-OMat, finite-difference Hessian to precondition DFT's relaxation, 2 runs (2 atoms): 8 s each on 4 vCPUs (AMD EPYC).", "VASP, vdW-DF2 relaxation in a fixed cell for the elastic constants, 2 runs (2 atoms, 7×7×7 k-mesh, 2 steps): 24 to 29 s each on 16 vCPUs (AMD EPYC).", "Together these used 15 vCPU-minutes."]}}